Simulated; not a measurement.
{"formula": "Cu2SiSe3", "space_group": "Cc", "property": "point defect", "of": {"defect": "Si on Cu's site", "site": ["Cu", "4a", 0.0088, 0.2548, 0.5013]}, "method": {"name": "r²SCAN supercell at one k-point, searched from several starting structures in PBEsol, corrected for its size, and set against HSE06's band edges", "program": "VASP 6.6.1, with our DFT code for the band edges and the permittivity, and pydefect 0.10.1 for the correction", "known_error": "This sort of defect wasn't checked systematically, but donors' levels deeper than 0.1 eV were 0.4 eV from measured ones on average, and anion vacancies' 0.6 eV; formation energies were 0.5 eV off for Schottky and Frenkel pairs, nearly all in halides, and a like calculation of neutral oxygen vacancies was 0.8 eV off."}, "notes": ["The remaining notes are on the crystal's structure and ground state.", "r²SCAN puts Cu's and Ag's filled d levels too high, so such a compound's gap is typically 0.6 to 1.1 eV too narrow, and can close."], "caution": "Some of these results are doubtful; see the notes after them.", "values": {"host_band_gap_eV": 1.4, "stable_charges": [3, 1, -1], "further_charges_may_be_stable": true, "transition_levels": [{"charges": "+3/+1", "above_valence_band_eV": 0.23, "below_conduction_band_eV": 1.16}, {"charges": "+1/-1", "above_valence_band_eV": 0.88, "below_conduction_band_eV": 0.52}], "formation_energy_with_fermi_level_at_valence_band_top_eV": {"+3": 1.63, "+2": 1.95, "+1": 2.1, "0": 3.04, "-1": 3.84}, "formation_energy_with_fermi_level_in_mid_gap_eV": 2.79, "growth_for_these_energies": {"favours_the_defect": "most", "chemical_potentials_from_elements_at_0_K_eV": {"Si": -0.33, "Cu": -0.02}, "in_equilibrium_with": ["the phases into which the crystal would decompose, in its place", "solid Cu₄Si from our own calculations", "solid SiSe₂ (structure by analogy)"]}, "capture_of_a_carrier": {"charge_before": -1, "captures": "hole", "zero_phonon_line_eV": 0.81, "relaxation_energy_eV": 0.1, "mean_phonon_energy_meV": null, "huang_rhys_factor": null, "classical_barrier_to_nonradiative_capture_eV": null, "emission_peak_if_radiative_eV": 0.71, "emission_width_at_300_K_eV": 0.18}}, "structure": {"cell": {"a": 6.676, "b": 11.727, "c": 6.681, "beta": 108.48}, "sites": [["Cu", "4a", 0, 0.0867, 0], ["Cu", "4a", 0.0088, 0.2548, 0.5013], ["Si", "4a", 0.0262, 0.4151, 0.0227], ["Se", "4a", 0.3828, 0.4152, 0.1217], ["Se", "4a", 0.3876, 0.0786, 0.143], ["Se", "4a", 0.3875, 0.2418, 0.6251]], "relaxed_in": "r²SCAN", "starting_structure": "a calculated one from the Materials Project"}, "ground_state": {"method": "r²SCAN", "program": "our DFT code", "energy_above_hull_meV_per_atom": 19, "magnetic_order": "none"}, "notes_on_the_results": {"notes": ["Charges from +3 to −1 were calculated, in a supercell of 48 atoms whose images lie 10.2 Å apart. There, at one mean-value k-point, away from Γ, VASP relaxed 19 defect structures with PBEsol, and then, with r²SCAN, the best at each charge that the defect held. A relaxation stops, often at its first step in the second functional, once it is predicted to gain under 4 meV more in the first or 8 meV in the second, and that gain is counted. One that runs out of steps may have up to 50 meV left. The size correction (after Kumagai and Oba) uses a static permittivity of 11.2 to 13.8 by axis. Of two sites it is on the one that is lowest at a charge of +3, by 0.05 eV in PBEsol. Its other charges were started only there, and on another site its levels may differ.", "Aligned by the mean electrostatic potential, HSE06's valence-band top lies 0.57 eV below r²SCAN's, and its conduction-band bottom 0.14 eV above r²SCAN's, whose gap is 0.68 eV with the supercell's settings. Unless it is said below, a deep level stays put while those edges move, so its depth changes by that edge's shift.", "The level (+3/+1) takes more than one electron at once, but there the charge +2 lies 0.08 eV higher, so near that a negative U isn't shown. The level (+1/−1) takes more than one electron at once, but there the charge 0 lies 0.07 eV higher, so near that a negative U isn't shown.", "At a charge of +3, it has 4 Se at 2.33 to 2.43 Å, where Cu had 4 Se at 2.38 to 2.42 Å. At a charge of +1, it has 3 Se at 2.40 to 2.68 Å, 1 Cu at 2.48 Å and 2 Si at 2.64 to 2.76 Å, where Cu had 4 Se at 2.38 to 2.42 Å, and lies 1.7 Å off the site. At a charge of −1, it has 1 Si at 2.32 Å, 3 Se at 2.39 to 2.70 Å and 2 Cu at 2.51 Å, where Cu had 4 Se at 2.38 to 2.42 Å, and lies 2.1 Å off the site, and one Si atom has moved 1.1 Å towards the defect's site.", "These energies put the crystal 19 meV per atom above its competing phases of other formulas, which is within the functional's error, so it is taken as level with them, which narrows the chemical potentials' range or fixes them.", "At a charge of −1 the defect can capture a hole from the valence-band top, which frees 0.81 eV. The atoms then rearrange, by 19.9 amu^½ Å in mass-weighted distance, and give 0.10 eV to phonons, so the emission peaks at 0.71 eV. Of that relaxation, 0.02 eV is the correction for the cell's size, mostly for the ions' polarisation beyond it. The motion and its forces are only those within the cell. An atom moves by 1.5 Å or more, so that distance is too long if a like site lies nearer. By the forces that set off that motion, the phonons' mean energy is 30 meV, and so the Huang–Rhys factor is 3.4. That makes the band 0.13 eV wide at half its height in the cold, and 0.18 eV at 300 K. The two states' parabolas cross 1.2 eV up, which is the classical barrier to capture without light. Any error in HSE06's gap passes into these energies. This capture is at the level (0/−1), 0.81 eV above the valence-band top and 0.59 eV below the conduction-band bottom. That isn't among the levels above, since the state at a charge of 0 misses being stable by 0.07 eV where it comes nearest. In that state, with one unpaired electron and 51% of the atoms' spin on two Si and two Se, it has 1 Si at 2.40 Å, 3 Se at 2.50 to 2.57 Å and 1 Cu at 2.53 Å, where Cu had 4 Se at 2.38 to 2.42 Å, and lies 1.5 Å off the site. One pair of parabolas doesn't describe so long a move, so the phonons' energy, the Huang–Rhys factor and the barrier can't be trusted. In our tests in GaN, this method's emission peaks were 0.15 to 0.9 eV too low.", "That near the valence-band top, and at so high a charge, (+3/+1) may not lie in the gap at all, given the error of the correction for the cell's size.", "The size correction reaches 1.5 eV, so the energy at a charge of +3 is less sure. The level (+3/+1) lies inside r²SCAN's own valence band, and would leave the gap if it moved with that edge to HSE06's. At a charge of −1 it has moved so far that it is really an interstitial beside a vacancy. Only the nearest neighbours are listed, so longer bonds may be left out."]}, "run_times": {"this_property": ["Our DFT code, r²SCAN single point (12 atoms, 36 k-points): 16 s on 4 vCPUs (AMD EPYC).", "Our DFT code, HSE06 single point with band energies (12 atoms, 4×4×4 k-mesh, bands at 1 k-point): 2.0 min on 16 vCPUs (AMD EPYC).", "Our DFT code, r²SCAN single point with band energies (12 atoms, 80 k-points, bands at 4 k-points): 26 s on 4 vCPUs (AMD EPYC).", "Our DFT code, r²SCAN DFPT Γ-point phonons, permittivity and Born charges with their ground state (12 atoms, 180 k-points, 180-point k-mesh for the density and further k-points of its own for the field's response): 3.1 min on 16 vCPUs (AMD EPYC).", "pydefect, finite-size charge corrections, 21 runs: 2 to 3 s each on 4 vCPUs (AMD EPYC), summing to 46 s.", "Its runs, timed or not, include those on the perfect crystal, and any on an element, but not those behind its hull of competing phases."]}}